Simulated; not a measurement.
{"formula": "BaAl(BO3)F2", "space_group": "P-62c", "property": "Bader charges", "method": {"name": "r²SCAN, with Bader's analysis of the density", "program": "our DFT code", "known_error": "In our tests on over 100 crystals, our DFT code's and VASP's mean charges of an element differed by 0.01 e in the median, and by about 0.3 e at most, in perchlorates, where our DFT code's match a calculation with all the electrons."}, "notes": ["A Bader charge is not an oxidation state: in a salt it's usually smaller, and in an alloy it also counts how the atoms share the space.", "Our own script averages the atoms' charges, and gives any maximum of the density on a bond between two like atoms of a non-metal or metalloid to those atoms.", "The remaining notes are on the crystal's structure and ground state.", "The gap in r²SCAN is typically 20 to 30% too narrow, by our tests."], "values": {"mean_charges_e": {"Ba": 1.72, "Al": 2.59, "B": 2.42, "O": -1.65, "F": -0.89}, "mean_basin_volumes_Å3": {"Ba": 22.7, "Al": 3.3, "B": 1.4, "O": 14.2, "F": 13.4}}, "structure": {"cell": {"a": 4.887, "c": 9.372}, "sites": [["Ba", "2a", 0, 0, 0], ["Al", "2c", "1/3", "2/3", 0.25], ["B", "2d", "2/3", "1/3", 0.25], ["O", "6h", 0.3829, 0.0555, 0.25], ["F", "4f", "1/3", "2/3", 0.0538]], "relaxed_in": "r²SCAN", "starting_structure": "a measured one from the Crystallography Open Database"}, "ground_state": {"method": "r²SCAN", "program": "our DFT code", "energy_above_hull_meV_per_atom": 0, "magnetic_order": "none"}, "notes_on_the_results": {"notes": ["The remaining notes are on the crystal's structure and ground state.", "The crystal's relaxation began in space group P-6 with 16 atoms in the primitive cell, and ended within 0.03 Å of the higher symmetry of space group P-62c."]}, "run_times": {"this_property": ["Our DFT code, r²SCAN single point with Bader charges (16 atoms, 256 k-points): 12 s on 4 vCPUs (AMD EPYC)."]}}